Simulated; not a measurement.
{"formula": "Zr", "space_group": "P6_3/mmc", "property": "sound speeds, the Debye temperature, and rough estimates of the thermal conductivity", "method": {"name": "Christoffel's equation for sound, starting from the crystal as relaxed in BEEF-vdW", "program": "VASP 6.6.1", "run_in": "BEEF-vdW", "by_quantity": ["Debye temperature, longitudinal speed of sound, transverse speed of sound: BEEF-vdW, from the elastic constants"], "in_general": "The elastic constants, from strained cells in the ground state's own method, give the speeds and the Debye temperature. Cahill's model gives the conductivity of a glass, and Slack's formula a rough one for the crystal, with no scattering calculated and the anharmonicity guessed from Poisson's ratio. In our test on 51 measured crystals, with r²SCAN's elastic constants, Slack's was typically off by a factor of 2.6, either way. The ground state's own program gives the stresses. Our own scripts fit the elastic constants to them, and apply the published formulas."}, "structure": {"cell": {"a": 3.237, "c": 5.176}, "sites": [["Zr", "2c", "1/3", "2/3", 0.25]], "relaxed_in": "BEEF-vdW", "starting_structure": "a measured one from the Crystallography Open Database"}, "values": {"longitudinal_sound_speed_of_a_polycrystal_in_km/s": 4.73, "shear_sound_speed_of_a_polycrystal_in_km/s": 2.4, "Debye_mean_of_the_sound_speeds_in_km/s": 2.68, "highest_sound_speed_in_any_direction_in_km/s": 5.09, "lowest_sound_speed_in_any_direction_in_km/s": 2.07, "acoustic_impedance_of_a_polycrystal_in_MRayl": 30.5, "Debye_temperature_from_the_elastic_constants_in_K": 278, "least_lattice_thermal_conductivity_at_300_K_by_Cahill's_model_in_W/(m_K)": 0.6, "lattice_thermal_conductivity_at_300_K_by_Slack's_formula_in_W/(m_K)": null}, "notes_on_the_results": {"notes": ["Sound, from the elastic constants by VASP's BEEF-vdW: in a polycrystal 4.73 km/s lengthwise and 2.40 in shear, from a bulk modulus of 94.9 GPa, a shear modulus of 37.1 GPa and a density of 6.45 g/cm³. Its acoustic impedance is 30.5 MRayl.", "The three waves' speeds in km/s are 4.83, 2.61 and 2.07 along a; 5.09, 2.07 and 2.07 along c. Over all directions they range from 2.07 to 5.09.", "Debye temperature: 278 K, from a mean speed of 2.68 km/s, which is over the single crystal's directions and weights the slowest waves most.", "Cahill's model gives 0.60 W/(m K) at 300 K for the conductivity that its lattice would have as a glass, which is roughly the least that it could have.", "In BEEF-vdW it is a metal, whose electrons carry and scatter heat, so Slack's estimate is left out."]}, "run_times": {"this_calculation": ["The learned potential PET-OMat, finite-difference Hessian to precondition DFT's relaxation, 4 runs (2 atoms): 1 to 12 s each on 4 vCPUs (AMD EPYC), summing to 25 s.", "VASP, BEEF-vdW relaxation in a fixed cell for the elastic constants, 4 runs (2 atoms, 10,000 k-points): from 74 s (1 step) to 18 min (4 steps) on 16 vCPUs (AMD EPYC), summing to 32 min.", "Together these used 8.7 vCPU-hours."]}}